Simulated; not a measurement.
{"formula": "La2OS2", "space_group": "Cmc2_1", "property": "lattice thermal conductivity", "of": {"temperature_K": 300}, "method": {"name": "the phonons' Boltzmann equation with three-phonon, four-phonon and isotope scattering, and wave-like tunnelling between branches, on forces from r²SCAN", "program": "The DFT code, phono3py 4.13 and FourPhonon 1.3, with our own scripts for the force constants", "known_error": "In our test of r²SCAN near 300 K on 44 crystals that are bonded in three dimensions, it lay typically 13% above single crystals' measured values and 50% above polycrystals', and one in ten was off by a factor of 2."}, "notes": ["The crystal is taken as perfectly ordered, and any mixing of its elements on one kind of site, as in a solid solution, would usually lower the conductivity, and greatly if their masses differ widely.", "The conductivity is a mean over directions, for the perfect lattice as it is at 0 K, whether or not that survives to this temperature.", "The force constants were fitted to the forces in 142 randomly displaced supercells, with Born charges found by perturbation theory with r²SCAN.", "The strongest bonds set the cubic forces' share, which says little of a loosely held atom.", "The carriers' medians are weighted by the heat that each mode carries, and that of the free path needn't be the product of the other two. These medians follow whichever modes still carry the heat, so more scattering can raise them.", "The carriers' speed along a direction is only its part that way, and the figures that name no direction are of the mean.", "Branches are counted from the lowest at each wavevector.", "The phonons' mesh has 810 wavevectors, and a listed mode's share of the heat is that of all its equivalent wavevectors together. The modes nearest Γ also stand for the longer waves that the mesh misses, so their shares, and those of the lowest frequencies, depend on the mesh.", "Tunnelling between branches is in the conductivity, and is left out of the shares of the heat and of the medians.", "An element's sites are numbered in the order in which the structure lists them.", "Wavevectors q are in the reciprocal axes of the conventional cell. After ≡ comes the shortest equivalent one.", "The remaining notes are on the crystal's structure and ground state.", "The gap in r²SCAN is typically 20 to 30% too narrow, by our tests."], "caution": "The crystal's structure or ground state is in some doubt; see the notes after the results.", "structure": {"cell": {"a": 4.094, "b": 15.524, "c": 7.29}, "sites": [["La", "4a", 0, 0.0554, 0], ["La", "4a", 0, 0.3373, 0.097], ["O", "4a", 0, 0.0949, 0.6653], ["S", "4a", 0, 0.298, 0.4837], ["S", "4a", 0, 0.4601, 0.8024]], "relaxed_in": "r²SCAN", "starting_structure": "a calculated one from the Alexandria database"}, "values": {"conductivity_W_per_m_K": 2.2, "conductivity_by_axis_W_per_m_K": {"a": 3.3, "b": 1.4, "c": 2.0}, "isotopically_pure_conductivity_W_per_m_K": 2.2, "conductivity_in_100_nm_grains_W_per_m_K": 1.7, "conductivity_by_axis_within_one_100_nm_grain_W_per_m_K": {"a": 2.6, "b": 1.0, "c": 1.4}, "frequency_below_which_heat_is_carried_in_100_nm_grains_cm-1": {"50%": 56, "90%": 181}, "percent_of_heat_by_the_lowest_three_branches_in_100_nm_grains": 65, "lattice_thermal_diffusivity_mm2_per_s": 1.4, "isochoric_heat_capacity_MJ_per_m3_K": 1.64, "heat_carriers": {"median_free_path_nm": 23, "median_speed_km_per_s": 2.4, "median_lifetime_ps": 8.3, "percent_of_heat_capacity_that_carries_half_the_heat": 0.95}, "heat_carriers_along_the_best_direction": {"median_speed_km_per_s": 2.1, "median_lifetime_ps": 6.7, "percent_of_heat_capacity_that_carries_half_the_heat": 1.0}, "heat_carriers_along_the_worst_direction": {"median_speed_km_per_s": 1.9, "median_lifetime_ps": 10, "percent_of_heat_capacity_that_carries_half_the_heat": 0.22}, "frequency_below_which_heat_is_carried_cm-1": {"50%": 47, "90%": 150}, "percent_of_heat_by_frequency_cm-1": {"0 to 50": 54, "50 to 100": 25, "100 to 150": 11, "150 to 200": 3, "200 to 250": 1, "250 to 300": 2, "over 300": 4}, "percent_of_heat_by_branch": {"1": 22, "2": 27, "3": 25, "4": 2, "5": 2, "6": 2, "7 to 30": 21}, "modes_that_carry_the_most_heat": [{"branch": 3, "at": "q = (1/15, 0, 0)", "equivalent_wavevectors": 2, "frequency_cm-1": 29, "speed_km_per_s": 5.3, "lifetime_ps": 35, "percent_of_heat": 3.5}, {"branch": 3, "at": "q = (0, 0, 1/9)", "equivalent_wavevectors": 2, "frequency_cm-1": 22, "speed_km_per_s": 4.3, "lifetime_ps": 49, "percent_of_heat": 2.9}, {"branch": 3, "at": "q = (1/15, 0, 1/9)", "equivalent_wavevectors": 4, "frequency_cm-1": 39, "speed_km_per_s": 5.1, "lifetime_ps": 18, "percent_of_heat": 2.8}, {"branch": 2, "at": "q = (1/15, 1/3, 1/9)", "equivalent_wavevectors": 8, "frequency_cm-1": 28, "speed_km_per_s": 2.6, "lifetime_ps": 27, "percent_of_heat": 2.3}, {"branch": 1, "at": "q = (1/15, 0, 1/9)", "equivalent_wavevectors": 4, "frequency_cm-1": 19, "speed_km_per_s": 2.5, "lifetime_ps": 59, "percent_of_heat": 2.2}, {"branch": 3, "at": "q = (0, 1/3, 1/9)", "equivalent_wavevectors": 4, "frequency_cm-1": 41, "speed_km_per_s": 4.5, "lifetime_ps": 14, "percent_of_heat": 2.2}, {"branch": 3, "at": "q = (1/15, 1/3, 1/9)", "equivalent_wavevectors": 8, "frequency_cm-1": 50, "speed_km_per_s": 4.5, "lifetime_ps": 7.8, "percent_of_heat": 2.0}, {"branch": 1, "at": "q = (0, 1/3, 0)", "equivalent_wavevectors": 2, "frequency_cm-1": 19, "speed_km_per_s": 2.5, "lifetime_ps": 54, "percent_of_heat": 1.7}], "heat_capacity_weighted_anharmonic_linewidth_percent_of_frequency": 3.4, "cubic_forces_at_classical_thermal_displacements_percent_of_harmonic": 15, "four_phonon_percent_of_heat_carrying_phonons_scattering": 8, "tunnelling_percent_of_conductivity": 9}, "ground_state": {"method": "r²SCAN", "program": "dft", "energy_above_hull_meV_per_atom": 29, "magnetic_order": "none"}, "notes_on_the_results": {"notes": ["The conductivity would be 9% higher without four-phonon scattering, and unchanged in the relaxation-time approximation.", "Our own correction for the longest sound waves, which phono3py's mesh samples poorly, gives 11% of the conductivity.", "The grains' walls are taken to scatter every phonon. The conductivity in grains includes 0.19 W/(m K) of tunnelling, which was calculated again with the walls' scattering added to the modes' widths. The values by axis within one grain include tunnelling.", "Tunnelling isn't calculated again for the mean values without four-phonon scattering and with one isotope of each element, but is held at 0.19 W/(m K).", "By the fitted force constants, the lowest optical mode at Γ is 76 cm⁻¹, moving the atoms mostly along b, with 92% of its kinetic energy on La (57% on La1 and 35% on La2); and the lowest mode of the waves that double the cell, at the zone-boundary point q = (1, 0, 0) ≡ (0, 1, 0), is 44 cm⁻¹, moving the atoms mostly along c, with 81% of its kinetic energy on La (56% on La1 and 25% on La2) and 15% on S (10% on S2). A mode can be low because its atoms are heavy, so these shares needn't show which atom is held most loosely.", "A separate calculation of its harmonic spectrum, by frozen waves, found no imaginary mode at its own wavevectors.", "The remaining notes are on the crystal's structure and ground state.", "The crystal lies 29 meV per atom above another structure of this formula, one from the Materials Project in space group P2_1/c."]}, "run_times": {"this_property": ["Drawing of randomly displaced supercells: 2 s on 4 vCPUs (AMD EPYC).", "r²SCAN single point, 114 runs: from 14 s (30 atoms, 4 k-points) to 56 s (50 atoms, 4 k-points) on 4 vCPUs (Intel Xeon), summing to 51 min.", "r²SCAN single point, 32 runs: from 7 s to 33 s (both of those: 40 atoms, 2×2×2 k-mesh) on 16 vCPUs, summing to 7.3 min.", "r²SCAN DFPT permittivity and Born charges with their ground state (10 atoms, 80 k-points, further k-points of its own for the field's response): 24 s on 16 vCPUs (Intel Xeon).", "phono3py and FourPhonon, phonon Boltzmann transport with three-phonon scattering and randomly sampled four-phonon processes, after a fit of force constants to given forces (10 atoms, 810 three-phonon q-points): 2.6 min on 16 vCPUs (AMD EPYC).", "Together these used 6.2 vCPU-hours."]}}